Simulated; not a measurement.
{"formula": "BaNi9As5", "space_group": "P6_3/mmc", "property": "dilute substitutional solute", "of": {"solute": "Cu"}, "method": {"name": "r²SCAN supercell, relaxed in a fixed cell and corrected for its strain", "program": "dft", "known_error": "In pure non-magnetic metals, plain r²SCAN missed 22 measured heats of solution by 0.13 eV on average and up to 0.5, 32 changes of volume by 0.6 Å³ and up to 3.8, with transition metals' the worst, and 18 bindings with a vacancy by 0.07 eV and up to 0.2, and all three heats at saturation were 0.3 to 0.7 eV too high; no compound was checked."}, "notes": ["One atom of Cu took the place of one of Ni or As or Ba in a supercell of 90 atoms that repeats every 11.2 Å, and the atoms were relaxed in the fixed cell. Each of five unlike sites was calculated.", "An element's sites are numbered in the order in which the structure lists them."], "caution": "Some of these results are doubtful; see the notes after them.", "values": {"replaces": "Ni", "site": ["Ni", "12k", 0.4645, 0.929, 0.6069], "heat_of_solution_from_its_element_eV": -0.03, "chemical_potential_of_the_replaced_atom_for_that_heat_from_its_element_eV": -0.41, "heat_of_solution_at_saturation_eV": -0.01, "change_of_volume_Å3_per_solute_atom": 1.8}, "structure": {"cell": {"a": 6.7, "c": 11.204}, "sites": [["Ba", "2a", 0, 0, 0], ["Ni", "6h", 0.2089, 0.4178, 0.25], ["Ni", "12k", 0.4645, 0.929, 0.6069], ["As", "4f", "1/3", "2/3", 0.0603], ["As", "6h", 0.8272, 0.6544, 0.25]], "relaxed_in": "r²SCAN", "starting_structure": "a calculated one from the Materials Project"}, "ground_state": {"method": "r²SCAN", "program": "dft", "energy_above_hull_meV_per_atom": 0, "magnetic_order": "none"}, "notes_on_the_results": {"notes": ["Its heat of solution on Ni2 is −0.03 eV, counted from fcc Cu (space group Fm-3m). That is for the growth of the host that favours the solute most, with a chemical potential, counted from the element at 0 K, of −0.41 eV for Ni, in equilibrium with solid Ba₃As₄ (structure by analogy) and solid NiAs₂ from the Materials Project. The heat would be 0.16 eV on Ni1, 1.20 eV on As2, 1.48 eV on As1 and 1.49 eV on Ba, in the growth that favours each. So those differences needn't be site preferences. The Cu prefers the site of Ni2 to that of As2 by 2.16 eV where the host is grown poorest in Ni, the site of Ni2 to that of As2 by 0.82 eV where it is poorest in As, and the site of Ni2 to that of Ba by 1.13 eV where it is poorest in Ba. At saturation the heat on Ni2 is −0.01 eV, with chemical potentials, counted from the elements at 0 K, of 0.00 eV for Cu and −0.39 eV for Ni, in equilibrium with elemental Cu, solid NiAs₂ from the Materials Project and solid Ba₂Cu₃As₄ (structure by analogy). That heat depends on how stable solid Ba₂Cu₃As₄ really is, for which only a predicted structure was used. With little or no cost even then, it may dissolve far beyond the dilute limit, or form a compound that isn't listed.", "With the Cu on Ni2, relaxing moves the nearest atoms: 4 As by 0.06 Å outwards; 5 Ni by 0.01 Å inwards. The Cu ends 0.04 Å off the site, and as nearest neighbours has 4 As at 2.44 Å and 5 Ni at 2.49 to 2.64 Å. By the cell's stress and the host's bulk modulus, each atom of Cu would swell the crystal by 1.8 Å³, or 12% of a mean atom's volume. The Cu has next to no moment.", "On Ni1 the Cu would change the volume by +2.4 Å³, and has 4 As at 2.31 to 2.60 Å and 6 Ni at 2.49 to 2.60 Å. On As2 it would change the volume by −1.4 Å³, and has 6 Ni at 2.29 to 2.44 Å. On As1 it would change the volume by +0.7 Å³, and has 9 Ni at 2.43 to 2.50 Å. On Ba it would change the volume by −2.3 Å³, ends 1.58 Å off the site, and has 5 Ni at 2.48 to 2.59 Å and 1 As at 2.49 Å.", "No site between the atoms was calculated. Each cell was relaxed again after the Cu had been pushed 0.3 Å off its place, so that no symmetry could hold it. That lowered the cell's energy by 1.22 eV for the lone Cu on Ba, and the results above are for that form. A lower form may still have been missed. Zero-point motion and the entropy of vibrations are left out."]}, "run_times": {"this_property": ["Choice of a supercell: 1 s on 16 vCPUs (Intel Xeon).", "r²SCAN single point, 15 runs: from 36 s (30 atoms, 375 k-points) to 23 min (90 atoms, 5×5×5 k-mesh) on 16 vCPUs (Intel Xeon), summing to 96 min.", "r²SCAN relaxation in a fixed cell, 16 runs (90 atoms, 3×3×3 k-mesh): from 75 s (4 steps) to 12 min (11 steps) on 16 vCPUs, summing to 78 min.", "Together these used 46 vCPU-hours.", "Its runs, timed or not, include those on the perfect crystal, but not any shared ones behind its elements' energies and its competing phases."]}}